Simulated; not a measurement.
{"formula": "Sr2MgIn2", "space_group": "C2/m", "property": "orbital make-up of the electronic states", "method": {"name": "r²SCAN, with Löwdin's projections of the states", "program": "our DFT code", "known_error": "In our tests on 61 crystals, our DFT code and VASP agreed within 0.05 eV on a centre and 1 point on a share nine times in ten, but another choice of orbitals often changes a share by 10 to 60% of itself, and typically moves a centre by 0.1 eV, or by 0.3 for an early metal's d and 0.7 for a metal's p."}, "notes": ["Our DFT code projects the states on free atoms' orbitals, made orthogonal by Löwdin's method, and our own script averages over energy, so counts and shares are approximate.", "A shell's centre is the mean energy of the middle 80% of its filled states, over all its element's atoms, and its marks are the means around their 10% and 90% points. Its count includes its share of the bonds, so a formally empty shell has one too.", "Energies are from the Fermi level, and states are counted down to −17 eV. A shell may have gaps between its marks, so its centre is a mean and needn't be a level. Weight in a distant band can pull a mark far out, and the centre too.", "Densities of states are of both spins, and are converged to about 5%, except beside narrow peaks and in dips. Those at the Fermi level are averaged over about 0.1 eV, so beside a steep edge they take in its tail.", "The rest of the states lies in shells that aren't named, such as most elements' outer s, or in no orbital, as between the atoms. Most metals' empty p shells aren't projected on, so their neighbours' counts and shares take in part of that weight.", "The empty d shell of Sr is projected on for the shares, and not for the counts.", "The d shell of Sr is wide enough to take in part of the neighbours' states, so its weight at the Fermi level can be too high.", "These states are calculated without spin–orbit coupling, which would split In 5p."], "structure": {"cell": {"a": 12.416, "b": 4.985, "c": 12.114, "beta": 118.26}, "sites": [["Sr", "4i", 0.0036, 0, 0.3284], ["Sr", "4i", 0.1867, 0, 0.1051], ["Mg", "4i", 0.2775, 0, 0.6339], ["In", "4i", 0.3643, 0, 0.4328], ["In", "4i", 0.4844, 0, 0.1157]], "relaxed_in": "r²SCAN", "starting_structure": "a calculated one from the Alexandria database"}, "values": {"filled_shells": {"In 5s": {"electrons_per_atom": 1.5, "centre_eV": -5.26, "lower_mark_eV": -6.6, "upper_mark_eV": -2.5}, "In 5p": {"electrons_per_atom": 3.2, "centre_eV": -1.29, "lower_mark_eV": -3.7, "upper_mark_eV": -0.2}}, "states_at_the_fermi_level_per_eV_per_atom": 0.81, "mean_states_per_eV_per_atom_in_ranges_from_the_fermi_level": {"−1.5 to 0 eV": 0.68, "−0.3 to 0 eV": 0.76, "0 to 0.3 eV": 0.66, "0 to 1.5 eV": 0.53}, "shares_at_the_fermi_level_percent": {"In 5p": 57, "Sr 4d": 34, "In 5s": 1, "the rest": 7}, "states_at_the_fermi_level_per_eV_per_atom_of_its_element": {"Sr 4d": 0.7, "In 5s": 0.031, "In 5p": 1.17}}, "ground_state": {"method": "r²SCAN", "program": "our DFT code", "energy_above_hull_meV_per_atom": 28, "magnetic_order": "none"}, "notes_on_the_results": {"notes": ["Within 1.5 eV of the Fermi level the density of states, per eV and atom and averaged over about 0.1 eV, is highest (0.84) at −0.35 eV. It stays above half of that from −1.53 to +0.33 eV, which reaches beyond those 1.5 eV. Within 1.5 eV of the Fermi level it is lowest (0.26) at +0.65 eV."]}, "run_times": {"this_property": ["Our DFT code, r²SCAN single point with density of states, 2 runs (10 atoms, 8×8×8 k-mesh, 15×15×15 k-mesh for the density of states): 1.8 to 2.1 min each on 16 vCPUs (AMD EPYC).", "Of these, the runs added for the analysis of the shells (methods run: r²SCAN) used 34 vCPU-minutes.", "Of these, the runs added for the analysis of the Fermi level (methods run: r²SCAN) used 29 vCPU-minutes.", "A calculation may also rest on runs that weren't added for it."]}}